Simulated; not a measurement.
{"formula": "K2CdAu4S4", "space_group": "Ibam", "property": "electric field gradients and quadrupole couplings", "method": {"name": "r²SCAN", "program": "dft", "known_error": "These runs use's own PAW data, which differ from the ground state's."}, "notes": ["The gradients are for atoms at rest. Vzz is the tensor's principal value of largest size. A coupling is the size of eQVzz/h, for the isotope's tabulated quadrupole moment Q (Stone, IAEA, INDC(NDS)-0833, 2021). A site's number counts its element's sites in the structure's order.", "Spin–orbit coupling is left out, which can move the gradients at and beside Au. In our tests it moved some heavy elements' by next to nothing, and Bi's in Bi₂Se₃ by over half.", "The remaining notes are on the crystal's structure and ground state.", "The gap in r²SCAN is typically 20 to 30% too narrow, by our tests.", "With spin–orbit coupling a gap in r²SCAN is usually too narrow, so it needn't be nearer the real one than the gap without."], "caution": "Some of these results are doubtful; see the notes after them.", "values": {"sites": {"K": {"Vzz_1e21_V_per_m2": 0.64, "asymmetry": 0.5, "isotope": "39K", "quadrupole_coupling_size_MHz": 0.932, "highest_NQR_line_MHz": 0.485}, "Cd": {"Vzz_1e21_V_per_m2": 6.06, "asymmetry": 0.85}, "Au1": {"Vzz_1e21_V_per_m2": -52.4, "asymmetry": 0.06, "Vzz_axis": "towards a neighbouring S", "isotope": "197Au", "quadrupole_coupling_size_MHz": 693, "highest_NQR_line_MHz": 347}, "Au2": {"Vzz_1e21_V_per_m2": -53.4, "asymmetry": 0.04, "Vzz_axis": "towards a neighbouring S", "isotope": "197Au", "quadrupole_coupling_size_MHz": 706, "highest_NQR_line_MHz": 353}, "S": {"Vzz_1e21_V_per_m2": 6.8, "asymmetry": 0.69, "isotope": "33S", "quadrupole_coupling_size_MHz": 11.4, "highest_NQR_line_MHz": 6.14}}}, "structure": {"cell": {"a": 7.027, "b": 10.628, "c": 14.737}, "sites": [["K", "8j", 0.1632, 0.152, 0], ["Cd", "4a", 0, 0, 0.25], ["Au", "8e", 0.25, 0.25, 0.25], ["Au", "8i", 0, 0.5, 0.1363], ["S", "16k", 0.2177, 0.1117, 0.3703]], "relaxed_in": "r²SCAN", "starting_structure": "a measured one from the Crystallography Open Database"}, "ground_state": {"method": "r²SCAN", "program": "dft", "energy_above_hull_meV_per_atom": 0, "magnetic_order": "none"}, "notes_on_the_results": {"notes": ["By Löwdin's projections in the DFT code, Au1's d orbitals hold 9.69 electrons, and dxy + dx²−y² − (dxz + dyz)/2 − dz² is +0.24, with z along the axis of Vzz; Au2's d orbitals hold 9.69 electrons, and dxy + dx²−y² − (dxz + dyz)/2 − dz² is +0.25, with z along the axis of Vzz. These counts move charge from anions to cations, so they compare only between sites with like neighbours, and to about 0.03 electron. A positive imbalance makes Vzz more positive, but uneven p orbitals, which aren't counted, often outweigh it.", "The gradient at Au1 and Au2 is less sure than the known error says. Those of linear gold(I) were 11 to 38% too small, and those of square-planar gold(III) up to 1.9 mm/s off, most of all where the measured one is near zero.", "Where the asymmetry is near 1, Vzz's sign and axis say little.", "The remaining notes are on the crystal's structure and ground state.", "The ground state's band edges weren't searched for again with spin–orbit coupling, so its gap with that may be too wide."]}, "run_times": {"this_property": ["r²SCAN single point with electric field gradients (22 atoms, 72 k-points): 72 s on 4 vCPUs (Intel Xeon).", "r²SCAN single point (22 atoms, 72 k-points): 44 s on 4 vCPUs (AMD EPYC).", "Together these used 7.7 vCPU-minutes."]}}